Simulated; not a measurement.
{"formula": "SeO2", "space_group": "Pmc2_1", "property": "lattice thermal conductivity", "of": {"temperature_K": 300}, "method": {"name": "the phonons' Boltzmann equation with three-phonon, four-phonon and isotope scattering, and wave-like tunnelling between branches, on forces from r²SCAN+rVV10", "program": "The DFT code, phono3py 4.13 and FourPhonon 1.3, with our own scripts for the force constants", "known_error": "Our test against measurement left out runs that failed such a check."}, "notes": ["An element's sites are numbered in the order in which the structure lists them.", "Wavevectors q are in the reciprocal axes of the conventional cell.", "The remaining notes are on the crystal's structure and ground state.", "A crystal with this formula and space group has been made, but this one began from another, predicted structure, and needn't have the same arrangement of atoms.", "The gap in r²SCAN+rVV10 is typically 20 to 30% too narrow, by our tests."], "caution": "Some of these results are doubtful; see the notes after them.", "structure": {"cell": {"a": 5.081, "b": 4.496, "c": 14.603}, "sites": [["Se", "2a", 0, -0.0423, 0], ["Se", "2a", 0, 0.5254, 0.2521], ["Se", "2b", 0.5, 0.0875, 0.8103], ["Se", "2b", 0.5, 0.335, 0.0629], ["O", "2a", 0, 0.1737, 0.2781], ["O", "2a", 0, 0.3976, 0.52], ["O", "2b", 0.5, -0.0574, 0.9124], ["O", "2b", 0.5, 0.5252, 0.6658], ["O", "4c", 0.249, 0.0593, 0.0831], ["O", "4c", 0.2502, 0.6367, 0.3327]], "relaxed_in": "r²SCAN+rVV10", "starting_structure": "a calculated one from the Alexandria database"}, "values": {"conductivity_W_per_m_K": null}, "ground_state": {"method": "r²SCAN+rVV10", "program": "dft", "energy_above_hull_meV_per_atom": 0, "magnetic_order": "none"}, "notes_on_the_results": {"notes": ["The conductivity isn't settled, since much of the heat would pass by tunnelling between modes, which this method overestimates in a crystal of weakly bound layers, chains or molecules.", "The solution itself came to 1.64 W/(m K), as a mean over directions. That and the figures below may be far off, and count as no values. The force constants were fitted to the forces in 70 randomly displaced supercells, with Born charges found by perturbation theory with r²SCAN.", "By direction, the solution came to 3.07 W/(m K) along a, 1.18 along b and 0.66 along c. The lowest isn't settled, since much of it is tunnelling between modes, which this method overestimates across weakly bound layers or chains. The middle principal value, 1.18, may be too high, since 25% of it is tunnelling between modes, which this method overestimates across weakly bound chains or molecules.", "The heat capacity is 2.26 MJ/(m³ K). In displacements as large as classical thermal motion's, the cubic forces are 15% of the harmonic ones. The strongest bonds set that figure, which says little of a loosely held atom. Over all the modes, most of which carry little heat, the phonons' widths are on average 4.4% of their frequencies, and would be 2.8% without four-phonon scattering. Four-phonon collisions make 25% of the scattering of those that carry the heat.", "Half of the heat is carried by phonons below 82 cm⁻¹, and nine tenths below 559, in a spectrum that reaches 957 and whose widest gap runs from 354 to 494. Half is carried by free paths of over 2.0 nm, in modes that hold 6.8% of the heat capacity. Half is carried by phonons that are faster than 2.0 km/s, and half by those that live longer than 1.2 ps. These medians follow whichever modes still carry the heat, so more scattering can raise them.", "By frequency, in steps of 100 cm⁻¹ from zero, the shares of the heat are 54, 14, 10, 4, 0, 9 and 7%, with 2% above 700. By branch, counted from the lowest at each wavevector, the first 6 carry 11, 9, 6, 6, 5 and 3%, and the other 66 together 60%.", "These are the 8 modes with the largest shares of the heat on this mesh of 243 wavevectors, each with its number of equivalent wavevectors, its frequency, speed and lifetime, and their joint share: branch 3 at q = (0, 1/9, 0), ×2, 27 cm⁻¹, 3.3 km/s, 14 ps, 2.4%; branch 2 at q = (1/9, 1/9, 0), ×4, 29 cm⁻¹, 2.7 km/s, 9.8 ps, 1.8%; branch 2 at q = (1/9, 0, 0), ×2, 16 cm⁻¹, 2.7 km/s, 15 ps, 1.6%; branch 1 at q = (1/9, 0, 1/3), ×4, 19 cm⁻¹, 2.4 km/s, 11 ps, 1.5%; branch 1 at q = (1/9, 1/9, 1/3), ×8, 24 cm⁻¹, 2.0 km/s, 7.7 ps, 1.4%; branch 4 at q = (1/9, 1/9, 0), ×4, 43 cm⁻¹, 3.7 km/s, 3.5 ps, 1.2%; branch 1 at q = (1/9, 0, 0), ×2, 15 cm⁻¹, 2.2 km/s, 18 ps, 1.2%; branch 4 at q = (1/9, 0, 0), ×2, 38 cm⁻¹, 3.1 km/s, 7.8 ps, 1.0%. The modes nearest Γ also stand for the longer waves that the mesh misses, so their shares, and those of the lowest frequencies, depend on the mesh. The four-phonon rates are sampled at random, so the lifetime and share of a mode that is scattered mostly that way can be far off.", "It would be 35% higher without four-phonon scattering, 2% higher with one isotope of each element, and 1% lower by relaxation times, which treat every collision as resisting the flow. Tunnelling between modes gives 22% of it, or 0.36 W/(m K), which is left out of the shares of the heat above. Our own correction for the longest sound waves, which phono3py's mesh samples poorly, gives 6% of the conductivity. In grains of 100 nm, whose walls scatter every phonon, it is 1.54 W/(m K), or 94% as much. That includes 0.36 W/(m K) of tunnelling, which was calculated again with the walls' scattering added to the modes' widths. Of the heat in those grains, tunnelling aside, half is carried below 94 cm⁻¹ and nine tenths below 588, and the lowest three branches carry 23%. Tunnelling isn't calculated again for the mean values without four-phonon scattering and with one isotope of each element, but is held at 0.36 W/(m K).", "By the fitted force constants, the lowest optical mode at Γ is 32 cm⁻¹, moving the atoms mostly along a, with 74% of its kinetic energy on Se (25% on Se2 and 23% on Se3) and 26% on O; and the lowest mode of the waves that double the cell, at q = (0, 0, 1/2), is 16 cm⁻¹, moving the atoms mostly along b, with 71% of its kinetic energy on Se (19% on Se3 and 18% on Se1) and 29% on O. Under 40 cm⁻¹ the fit can be off by tens of cm⁻¹, and can hide a weak instability. A mode can be low because its atoms are heavy, so these shares needn't show which atom is held most loosely.", "At 300 K its phonons are strongly damped. Heat then also shifts their frequencies, which is left out, and can change the value by a third or more. The widths and the four-phonon share may be too high, and the conductivity too low, since the crystal has stiff bonds, with phonons up to 957 cm⁻¹, and where such bonds swing, as in a molecular ion, this method can overstate four-phonon scattering.", "In its harmonic spectrum, by frozen waves, a mode at Γ or on the zone's boundary is too soft, beside the calculation's noise, to be sure of its frequency or that it's real.", "The remaining notes are on the crystal's structure and ground state.", "The crystal's relaxation moved far from the starting structure."]}, "run_times": {"this_property": ["Drawing of randomly displaced supercells: 2 s on 4 vCPUs (Intel Xeon).", "r²SCAN+rVV10 single point, 74 runs: from 5 s (72 atoms, 4 k-points) to 63 s (120 atoms, 2×2×2 k-mesh) on 16 vCPUs, summing to 16 min.", "r²SCAN DFPT permittivity and Born charges with their ground state (24 atoms, 32 k-points, further k-points of its own for the field's response): 15 s on 16 vCPUs (AMD EPYC).", "phono3py and FourPhonon, phonon Boltzmann transport with three-phonon scattering and randomly sampled four-phonon processes, after a fit of force constants to given forces (24 atoms, 243 three-phonon q-points): 8.3 min on 16 vCPUs (AMD EPYC).", "Together these used 6.4 vCPU-hours."]}}